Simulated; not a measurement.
{"formula": "BaTeO3", "space_group": "P2_1/m", "property": "Seebeck coefficient against doping and temperature", "of": {"carriers": "holes"}, "method": {"name": "Boltzmann equation at a constant relaxation time, on r²SCAN's bands with spin–orbit coupling", "program": "The DFT code and BoltzTraP2 26.3.1"}, "notes": ["BoltzTraP2 interpolated the bands from 462 k-points that symmetry leaves distinct, and misses further points near the edges by about 1 meV.", "Each mass is that of one parabolic band with as many holes and the same conductivity or Seebeck coefficient.", "While one sign of carrier conducts, the coefficient depends on how the relaxation time changes with energy, and not on its length. The second set of values has scattering in proportion to the density of states, which in doped crystals missed measurements by more, nearly always falling short, and sometimes had the wrong sign.", "The highest power factor is sought among the dopings of 10¹⁷ to 10²¹ per cm³ that give the coefficient the carriers' own sign, and leave the Fermi level within 0.5 eV of the gap.", "Doping only moves the Fermi level in the static crystal's bands, which is crude at 10²¹ per cm³. Phonon drag and polarons are left out, and whether the crystal can be so doped or so heated isn't calculated.", "The remaining notes are on the crystal's structure and ground state.", "The gap in r²SCAN is typically 20 to 30% too narrow, by our tests."], "caution": "Some of these results are doubtful; see the notes after them.", "values": {"net_doping_per_cm3": [1e+18, 1e+19, 1e+20, 1e+21], "seebeck_coefficient_microvolt_per_K": {"300 K": [705, 507, 309, 115], "600 K": [757, 559, 360, 160], "900 K": [783, 584, 386, 185]}, "seebeck_coefficient_with_scattering_by_density_of_states_microvolt_per_K": {"300 K": [677, 479, 287, 119], "600 K": [753, 555, 357, 161], "900 K": [780, 582, 383, 182]}, "seebeck_coefficient_by_axis_microvolt_per_K": {"best conducting": {"300 K": [709, 510, 313, 117], "600 K": [760, 561, 362, 162], "900 K": [785, 586, 388, 186]}, "second": {"300 K": [690, 492, 294, 106], "600 K": [750, 552, 353, 156], "900 K": [776, 577, 379, 178]}, "third": {"300 K": [670, 472, 274, 76], "600 K": [720, 522, 323, 124], "900 K": [750, 552, 354, 155]}}, "conductivity_over_relaxation_time_1e18_per_ohm_m_s": {"300 K": [0.016, 0.16, 1.6, 15], "600 K": [0.015, 0.15, 1.4, 14], "900 K": [0.013, 0.13, 1.3, 13]}, "conductivity_over_relaxation_time_by_axis_1e18_per_ohm_m_s": {"best conducting": {"300 K": [0.041, 0.41, 4.1, 40], "600 K": [0.039, 0.39, 3.8, 37], "900 K": [0.035, 0.35, 3.5, 34]}, "second": {"300 K": [0.0039, 0.039, 0.38, 3.3], "600 K": [0.0032, 0.032, 0.32, 3.0], "900 K": [0.0029, 0.029, 0.28, 2.7]}, "third": {"300 K": [0.0027, 0.027, 0.26, 1.9], "600 K": [0.0018, 0.018, 0.18, 1.5], "900 K": [0.0014, 0.014, 0.14, 1.2]}}, "fermi_level_below_the_valence_band_top_eV": {"300 K": [-0.15, -0.09, -0.03, 0.06], "600 K": [-0.35, -0.23, -0.11, 0.04], "900 K": [-0.56, -0.38, -0.2, 0.0]}, "conductivity_mass_in_electron_masses": {"300 K": [1.8, 1.8, 1.8, 1.9], "600 K": [1.9, 1.9, 1.9, 2.0], "900 K": [2.1, 2.1, 2.1, 2.2]}, "seebeck_mass_in_electron_masses": {"300 K": [5.1, 5.1, 5.1, 4.2], "600 K": [3.9, 3.9, 3.8, 3.4], "900 K": [3.1, 3.1, 3.1, 2.8]}, "highest_power_factor_over_relaxation_time_1e10_W_per_m_K2_s": {"300 K": 23, "600 K": 36, "900 K": 43}, "doping_at_that_power_factor_per_cm3": {"300 K": 5e+20, "600 K": 8e+20, "900 K": 1e+21}, "seebeck_coefficient_at_that_power_factor_microvolt_per_K": {"300 K": 172, "600 K": 184, "900 K": 188}, "gap_of_these_bands_eV": 3.15}, "structure": {"cell": {"a": 4.638, "b": 5.937, "c": 7.102, "beta": 106.33}, "sites": [["Ba", "2e", 0.1608, 0.25, 0.3107], ["Te", "2e", 0.4292, 0.25, 0.8505], ["O", "2e", 0.8453, 0.25, 0.8872], ["O", "4f", 0.3223, 0.0123, 0.672]], "relaxed_in": "r²SCAN", "starting_structure": "a measured one from the Crystallography Open Database"}, "ground_state": {"method": "r²SCAN", "program": "dft", "energy_above_hull_meV_per_atom": 0, "magnetic_order": "none"}, "notes_on_the_results": {"notes": ["The bands have a gap of 3.15 eV, against a gap of 3.15 eV without spin–orbit coupling.", "Within 0.3 eV of their top, the valence bands have maxima at the zone-boundary point k = (0.5, 0.5, −0.5) (one valley, shared by 2 bands). Here k is in the reciprocal axes of the conventional cell. Valleys with a barrier of under 15 meV between them count as one.", "The values without an axis are for grains of all orientations side by side. In so low a symmetry the axes are the conductivity's principal ones, which are found anew at each doping and temperature. It can conduct under 5% as well along the third as it does at best, so the coefficient there is of little use."], "on_the_method": {"known_error": "In our only tests with gaps over 1 eV in r²SCAN, on three oxides and TiCoSb, whose gaps reach 2.2 eV, it fell short of all 14 measured coefficients, typically by a third."}}, "run_times": {"this_property": ["r²SCAN+SOC single point with band energies, 3 runs (10 atoms, 48 k-points): from 18 s (bands at 66 k-points) to 38 s (bands at 239 k-points) on 16 vCPUs (AMD EPYC), summing to 90 s.", "BoltzTraP2, band interpolation and Boltzmann transport (10 atoms, 8 bands, 462 irreducible k-points): 5 s on 4 vCPUs (AMD EPYC).", "BoltzTraP2, band interpolation and search for valleys (10 atoms, 8 bands, 462 irreducible k-points): 3 s on 4 vCPUs (AMD EPYC).", "Together these used 25 vCPU-minutes."]}}